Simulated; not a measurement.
{"material": "amorphous Ti₆₂Nb₂₄Lu₁₄ oxide", "nominal_atomic_percent": {"Lu": 4.59, "Nb": 7.87, "O": 67.21, "Ti": 20.33}, "how_its_cells_were_made": "The learned potential PET-MAD-S 1.6 cooled 6 melts of about 99 atoms (starting temperature 3100 to 3900 K) at 67 to 85 K/ps, with its pressure corrected to DFT's, to 45% of their starting temperature, and then to 300 K in a few ps. VASP, in r²SCAN+rVV10 without spin, then relaxed each glass's atoms and volume at 0 K. Springs kept the hot anions from pairing. So fast a quench leaves more disorder than a real glass has, and the composition may really crystallise or unmix.", "cell": "Number 2 of 5. One cell's values scatter about the glass's.", "atoms_in_the_cell": {"Lu": 5, "Nb": 7, "O": 65, "Ti": 20}, "structure": {"method": "A learned potential's quench, last relaxed in r²SCAN+rVV10 by our DFT code.", "cubic_cell_side_angstrom": 10.59, "positions_angstrom": {"Lu": [[8.69, 8.39, 2.13], [7.31, 5.32, 2.98], [2.82, 6.46, 9.1], [8.39, 4.69, 7.94], [4.49, 10.03, 9.92]], "Nb": [[1.01, 9.75, 2.92], [2.23, 1.61, 5.23], [5.61, 8.47, 5.13], [5.53, 6.91, 0.62], [0.8, 3.42, 8.31], [5.01, 2.1, 1.25], [8.64, 1.98, 5.87]], "O": [[5.4, 10.17, 5.99], [1.57, 2.77, 3.97], [3.92, 3.09, 2.5], [3.8, 4.76, 5.38], [1.05, 5.86, 4.72], [3.18, 6.22, 3.34], [9.87, 7.75, 5.89], [1.7, 10.57, 6.41], [5.3, 5.34, 1.9], [3.73, 0.47, 8.12], [4.72, 8.69, 3.49], [0.51, 0.6, 4.47], [6.98, 8.0, 6.69], [2.03, 6.62, 7.06], [8.82, 1.47, 10.22], [8.89, 6.84, 8.07], [8.91, 6.71, 3.71], [9.75, 3.12, 4.82], [0.46, 8.87, 7.69], [6.06, 0.92, 10.5], [7.25, 9.27, 4.1], [6.82, 2.47, 5.82], [4.07, 1.88, 5.53], [0.65, 6.99, 9.38], [6.8, 7.02, 9.76], [9.88, 9.29, 3.77], [5.88, 4.15, 4.15], [9.24, 0.18, 6.28], [6.28, 9.46, 8.93], [9.39, 7.41, 0.3], [3.11, 8.64, 8.86], [7.17, 3.83, 9.61], [7.0, 7.1, 1.79], [1.42, 8.6, 4.66], [3.4, 6.81, 0.59], [0.82, 2.17, 9.76], [7.76, 10.21, 1.61], [6.48, 6.76, 4.54], [5.09, 8.68, 0.85], [10.58, 5.02, 7.38], [2.18, 4.41, 8.86], [6.8, 1.17, 7.93], [3.74, 0.64, 0.98], [4.12, 7.54, 5.81], [9.82, 2.53, 1.61], [1.53, 2.55, 6.8], [1.12, 5.56, 1.17], [10.29, 9.69, 0.95], [9.82, 4.32, 9.7], [8.27, 5.19, 5.81], [6.2, 4.91, 7.29], [8.76, 9.43, 9.15], [8.76, 4.9, 1.35], [6.9, 2.88, 1.58], [2.5, 8.92, 1.93], [5.47, 0.74, 2.82], [4.79, 5.68, 9.51], [1.02, 10.29, 9.67], [2.79, 0.14, 3.72], [4.77, 2.98, 7.61], [0.9, 0.91, 2.04], [0.51, 7.69, 2.4], [8.61, 1.29, 3.83], [4.57, 3.12, 10.38], [9.3, 2.75, 7.45]], "Ti": [[8.34, 3.24, 0.52], [2.81, 6.31, 5.4], [10.33, 8.75, 9.85], [7.46, 8.11, 8.5], [2.23, 6.89, 1.92], [10.58, 1.07, 0.36], [5.45, 3.86, 6.05], [4.33, 4.62, 3.31], [10.38, 2.11, 3.38], [2.02, 9.91, 8.16], [4.0, 10.06, 2.57], [7.39, 0.41, 9.41], [7.24, 0.21, 3.15], [0.14, 6.83, 7.47], [0.05, 9.69, 5.79], [0.09, 7.22, 4.19], [10.16, 5.71, 0.3], [8.07, 6.86, 5.53], [5.08, 1.06, 7.02], [5.44, 4.06, 9.01]]}}, "density": {"method": "The volume that VASP's r²SCAN+rVV10 gave after the learned potential's quench.", "known_error": "It was 4% from the measured density (root mean square) in 45 oxide glasses and dense films.", "g_per_cm3": 4.93}, "thermal_conductivity": {"method": "Calculated by the harmonic theory of Allen and Feldman, in r²SCAN+rVV10 without spin, by our plane-wave PAW DFT code. That relaxed the cell's atoms again at its volume, to 0.003 eV/Å, and found its force constants by perturbation theory, at 500 eV and Γ. They were interpolated to 4×4×4 wavevectors, with the long-ranged forces of the Born charges. A mode's diffusivity sums its couplings to the others by the heat flux, and we gave that sum's delta function a Gaussian's standard deviation of 1.2 meV, which is four spacings of the lower half of the modes. The modes have Bose–Einstein statistics, and the structure is frozen at every temperature. Anharmonicity, the long free paths of sound waves, any electrons' heat and a film's interfaces are left out.", "known_error": "It usually reads low, and it failed its check on films. For about 55 bulk oxide glasses at room temperature, it gave a median 0.8 of the measured value, and 0.65 to 1.1 for eight in ten. About a quarter of those were measured as diffusivities, which we multiplied by our own heat capacities. For 19 oxide and nitride films the median was 0.8 too, but that range was 0.5 to 1.6, and it predicted the changes between one laboratory's films no better than assuming none. In–Zn and In–Ga–Zn oxides read 0.45 to 0.75, and no oxide of Hf or Zr could be checked. Other temperatures are nearly unchecked, and the cold values can be much lower still, as Si₃N₄'s was at 100 K.", "at_300_k_w_per_m_k": 0.884, "along_x_y_and_z_at_300_k_w_per_m_k": [0.879, 0.856, 0.918], "by_temperature_w_per_m_k": {"100 K": 0.398, "150 K": 0.578, "200 K": 0.713, "250 K": 0.812, "300 K": 0.884, "400 K": 0.976, "500 K": 1.03, "600 K": 1.06}}, "dielectric_response": {"method": "Perturbation theory in r²SCAN+rVV10 by our DFT code, on a shifted 2×2×2 mesh, with the ions' part from the harmonic modes at Γ. One soft mode can dominate that part in a cell.", "known_error": "These weren't themselves checked against measurements. In 356 oxide cells both constants were a median 2% above those of a method in VASP, whose static constant erred by about 25% against measured oxides. That one was 1.6 to 1.8 times too high for five of nine films with much La or Zr, and only 0.4 to 0.6 of the four highest measured constants, those of Nb₂O₅, SrTa₂O₆, LaLuO₃ and a bismuth borate.", "electronic_dielectric_constant": 5.06, "static_dielectric_constant": 24.4, "mean_born_charges_e": {"Lu": 3.95, "Nb": 6.42, "O": -2.55, "Ti": 5.05}}, "notes_on_the_results": {"remarks": ["One melt gave no relaxation. The relaxation stalled."]}, "run_times": ["r²SCAN+rVV10 relaxation, perturbation theory with a field and Allen–Feldman sums in our DFT code (97 atoms): 562 s on 16 vCPUs (AMD EPYC)."]}